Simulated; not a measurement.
{"formula": "KSrLaCl6", "space_group": "P-31c", "property": "band gap", "method": {"name": "HSE06, without phonons or spin–orbit coupling, but for the values that name the coupling", "program": "dft"}, "structure": {"cell": {"a": 7.485, "c": 12.389}, "sites": [["K", "2b", 0, 0, 0], ["Sr", "2c", "1/3", "2/3", 0.25], ["La", "2d", "2/3", "1/3", 0.25], ["Cl", "12i", 0.0091, 0.3635, 0.628]], "relaxed_in": "r²SCAN+rVV10", "starting_structure": "a calculated one from the Alexandria database"}, "values": {"band_gap_eV": 6.56, "gap_type": "indirect", "valence_top_at": "Γ", "conduction_bottom_at": "M", "least_direct_gap_eV": 6.63, "least_direct_gap_at": "M", "band_gap_with_spin_orbit_eV": 6.49}, "ground_state": {"method": "r²SCAN+rVV10", "program": "dft", "energy_above_hull_meV_per_atom": 101, "band_gap_eV": 5.19, "magnetic_order": "none"}, "notes_on_the_results": {"notes": ["The gap with spin–orbit coupling is HSE06's, less the 0.07 eV that the coupling takes from the gap in r²SCAN on this structure."], "on_the_method": {"known_error": "In our tests on 19 halides to which it gave over 6 eV, HSE06 was 2 eV narrower than the measured gap on average."}}, "run_times": {"this_property": ["HSE06 single point with band energies (18 atoms, 12 k-points, bands at 3 k-points): 46 s on 16 vCPUs (Intel Xeon).", "r²SCAN single point, 2 runs (18 atoms): 17 s (18 k-points) and 20 s (75 k-points) on 4 vCPUs (Intel Xeon).", "r²SCAN single point with band energies, 2 runs (18 atoms, 18 k-points): 10 s (bands at 25 k-points) and 19 s (bands at 22 k-points) on 16 vCPUs (Intel Xeon).", "r²SCAN+SOC single point with band energies (18 atoms, 18 k-points, with a search for the band edges over many further k-points): 22 s on 16 vCPUs (Intel Xeon).", "Together these used 28 vCPU-minutes.", "Of these, the runs added for a study of the band edges with spin–orbit coupling (methods run: r²SCAN, r²SCAN+SOC) used 16 vCPU-minutes.", "A calculation may also rest on runs that weren't added for it."]}}